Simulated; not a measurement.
{"formula": "Mg2Ag3In", "space_group": "Cmmm", "property": "orbital make-up of the electronic states", "method": {"name": "r²SCAN, with Löwdin's projections of the states", "program": "our DFT code", "known_error": "In our tests on 61 crystals, our DFT code and VASP agreed within 0.05 eV on a centre and 1 point on a share nine times in ten, but another choice of orbitals often changes a share by 10 to 60% of itself, and typically moves a centre by 0.1 eV, or by 0.3 for an early metal's d and 0.7 for a metal's p."}, "notes": ["Our DFT code projects the states on free atoms' orbitals, made orthogonal by Löwdin's method, and our own script averages over energy, so counts and shares are approximate.", "A shell's centre is the mean energy of the middle 80% of its filled states, over all its element's atoms, and its marks are the means around their 10% and 90% points. Its count includes its share of the bonds, so a formally empty shell has one too.", "Energies are from the Fermi level, and states are counted down to −12 eV, or −17 for In 5s and In 5p. A shell may have gaps between its marks, so its centre is a mean and needn't be a level. Weight in a distant band can pull a mark far out, and the centre too.", "Densities of states are of both spins, and are converged to about 5%, except beside narrow peaks and in dips. Those at the Fermi level are averaged over about 0.1 eV, so beside a steep edge they take in its tail.", "These states are calculated without spin–orbit coupling, which would split In 5p."], "caution": "Some of these results are doubtful; see the notes after them.", "values": {"filled_shells": {"Ag 4d": {"electrons_per_atom": 9.8, "centre_eV": -5.51, "lower_mark_eV": -6.2, "upper_mark_eV": -4.7}, "In 5s": {"electrons_per_atom": 1.4, "centre_eV": -5.96, "lower_mark_eV": -8.7, "upper_mark_eV": -1.5}, "In 5p": {"electrons_per_atom": 2.9, "centre_eV": -3.23, "lower_mark_eV": -6.7, "upper_mark_eV": -0.6}}, "states_at_the_fermi_level_per_eV_per_atom": 0.23, "mean_states_per_eV_per_atom_in_ranges_from_the_fermi_level": {"−1.5 to 0 eV": 0.27, "−0.3 to 0 eV": 0.24, "0 to 0.3 eV": 0.23, "0 to 1.5 eV": 0.25}, "shares_at_the_fermi_level_percent": {"In 5p": 30, "Ag 4d": 6, "In 5s": 6, "the rest": 59}, "states_at_the_fermi_level_per_eV_per_atom_of_its_element": {"Ag 4d": 0.027, "In 5s": 0.08, "In 5p": 0.4}}, "structure": {"cell": {"a": 4.705, "b": 14.149, "c": 6.684}, "sites": [["Mg", "2a", 0, 0, 0], ["Mg", "2d", 0, 0, 0.5], ["Mg", "4i", 0, 0.3337, 0], ["Ag", "4l", 0, 0.5, 0.2369], ["Ag", "8n", 0, 0.1661, 0.2399], ["In", "4j", 0, 0.3373, 0.5]], "relaxed_in": "r²SCAN", "starting_structure": "a calculated one from the Alexandria database"}, "ground_state": {"method": "r²SCAN", "program": "our DFT code", "energy_above_hull_meV_per_atom": 13, "magnetic_order": "none"}, "notes_on_the_results": {"notes": ["Within 1.5 eV of the Fermi level the density of states, per eV and atom and averaged over about 0.1 eV, is highest (0.38) at the upper end of that range. Within 1.5 eV of the Fermi level it is lowest (0.22) at +0.75 eV.", "The rest of the states lies in shells that aren't named, such as most elements' outer s, or in no orbital, as between the atoms. At the Fermi level it is so large that the named shells are a poor description. Most metals' empty p shells aren't projected on, so their neighbours' counts and shares take in part of that weight.", "The remaining notes are on the crystal's structure and ground state.", "Another structure of this formula, one built by analogy with a form of Y₃Mg₂In, in space group P-3m1, lies 12 meV per atom below the crystal."]}, "run_times": {"this_property": ["Our DFT code, r²SCAN single point with density of states (12 atoms, 384 k-points, 2,250-point k-mesh for the density of states): 65 s on 16 vCPUs (Intel Xeon)."]}}